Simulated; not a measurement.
{"formula": "Hf2Pt3", "space_group": "I4/mmm", "property": "phonon-limited electrical resistivity", "method": {"name": "An attempt at harmonic phonons and their coupling to the electrons by linear response in PBEsol, with spin–orbit coupling", "program": "dft", "known_error": "In our tests on 16 heavy metals it gave 0.6 to 1.3 times the measured resistivities, and typically 0.85 times."}, "notes": ["The second relaxation has no spin–orbit coupling.", "It's in PBEsol since we don't run r²SCAN's linear response with spin–orbit coupling."], "values": {"resistivity_300K_microohm_cm": null}, "structure": {"cell": {"a": 3.463, "c": 14.693}, "sites": [["Hf", "4e", 0, 0, 0.3891], ["Pt", "2a", 0, 0, 0], ["Pt", "4e", 0, 0, 0.1945]], "relaxed_in": "r²SCAN", "starting_structure": "a calculated one from the Materials Project"}, "ground_state": {"method": "r²SCAN", "program": "dft", "energy_above_hull_meV_per_atom": 15, "magnetic_order": "none"}, "notes_on_the_results": {"notes": ["No value is given. In PBEsol it has an imaginary harmonic phonon, of 4.4i meV at q = (0.4, 0.4, 0) in the reciprocal axes of the cell that is given. The crystal may distort, or be held by its atoms' own motion, or the functional may be wrong. A mode this small can also come from too few k-points. In that phonon, Pt has 86% of the atoms' mean square displacement and Hf 14%. That displacement is 100% in the plane of a and b. Of the mean square motion between Pt and its nearest neighbours (Hf and Pt), 9% is along the bonds and the rest across them. For the linear response, the crystal was first relaxed again in PBEsol, where its volume is 1.9% smaller."]}, "run_times": {"this_property": ["PBEsol single point, 2 runs (5 atoms): 5 s (100 k-points) and 8 s (1,125 k-points) on 4 vCPUs (AMD EPYC).", "PBEsol relaxation (5 atoms, 512 k-points, 6 steps): 12 s on 4 vCPUs (AMD EPYC).", "PBEsol+SOC DFPT electron–phonon coupling with its ground state, Boltzmann resistivity and Eliashberg equations, stopped early after an imaginary phonon (5 atoms, 200 k-points, 25-point q-mesh): 6.1 min on 60 vCPUs (Intel Xeon).", "Together these used 6.2 vCPU-hours."]}}